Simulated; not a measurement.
{"formula": "AgGeTeSe", "space_group": "P4mm", "property": "Bader charges", "method": {"name": "r²SCAN+rVV10, with Bader's analysis of the density", "program": "our DFT code", "known_error": "In our tests on over 100 crystals, our DFT code's and VASP's mean charges of an element differed by 0.01 e in the median, and by about 0.3 e at most, in perchlorates, where our DFT code's match a calculation with all the electrons."}, "notes": ["A Bader charge is not an oxidation state: in a salt it's usually smaller, and in an alloy it also counts how the atoms share the space.", "Our own script averages the atoms' charges, and gives any maximum of the density on a bond between two like atoms of a non-metal or metalloid to those atoms.", "Electrons between the atoms, as in an electride, count as an atom's unless the density has a maximum there.", "The values leave out spin–orbit coupling."], "caution": "The crystal's structure or ground state is in some doubt; see the notes after the results.", "structure": {"cell": {"a": 3.892, "c": 6.392}, "sites": [["Ag", "1a", 0, 0, 0], ["Ge", "1b", 0.5, 0.5, 0.4387], ["Te", "1a", 0, 0, 0.5523], ["Se", "1b", 0.5, 0.5, 0.0652]], "relaxed_in": "r²SCAN+rVV10", "starting_structure": "a calculated one from the Alexandria database"}, "values": {"mean_charges_e": {"Ag": 0.35, "Ge": 0.49, "Te": -0.24, "Se": -0.6}, "mean_basin_volumes_Å3": {"Ag": 20.1, "Ge": 18.9, "Te": 31.3, "Se": 26.5}}, "ground_state": {"method": "r²SCAN+rVV10", "program": "our DFT code", "energy_above_hull_meV_per_atom": 60, "magnetic_order": "none"}, "notes_on_the_results": {"notes": ["The remaining notes are on the crystal's structure and ground state.", "The crystal's relaxation moved far from the starting structure.", "The crystal's relaxation began in space group Cm with 4 atoms in the primitive cell, and ended within 0.03 Å of the higher symmetry of space group P4mm."]}, "run_times": {"this_property": ["Our DFT code, r²SCAN+rVV10 single point with Bader charges (4 atoms, 2,268 k-points): 17 s on 16 vCPUs (AMD EPYC)."]}}